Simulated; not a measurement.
{"material": "amorphous SiO₂/largely crystalline HfO₂ with an oxide layer of Gd, at 10.9×10¹⁴ cations/cm²", "family": "thinner and thicker dipole layers between amorphous silica and largely crystalline hafnia", "design": {"dopant": "Gd", "codopant": null, "share": 50, "cations": 12}, "added_cations_1e14_per_cm2": {"Gd": 10.88}, "method": "Learned potentials made this structure. NEP89 quenched the two films, and PET-MAD relaxed them, and then, with every mass set to 25 u, melted the middle of the stack at 5000 K, held it at 3200 K for 4.5 ps, cooled it to 1400 K in 9 ps and then to 100 K, and relaxed it. r²SCAN in VASP at 420 eV (PAW, Γ point, dipole correction) then relaxed it for up to 12 steps, towards 0.12 eV/Å. Atoms tagged 0 stayed where the potentials put them, and those tagged 2 moved as one body. A threshold shift is the vacuum step of a blank, which is the same stack with a layer of HfO₂, less this stack's. The learned potential is poor for open 4f shells, so it melted Y in place of Gd, and only the DFT relaxation tells the two apart. There Gd is trivalent, with its 4f electrons held in the core, so their levels are left out of the gap. Our DFT code has no PAW file of Eu, Gd or Yb with 4f in the core, so VASP calculated these cells. The undoped ones are our DFT code's. The blank's layer has as many cations as this one. What HSE06 adds to the blank is taken from a blank with eight. No cell was tested for whether bonds still join the silica to the hafnia.", "check_against_measurements": "At this dose the method failed its check. With La, Al and Y, mean shifts from the blank were 0.37 V off, where predicting no shift gives 0.29, though the three came out in the measured order. From the stack with no layer, which wasn't the check's zero, they were 0.20 V off. The measured values were interpolated or scaled from other doses, and the other elements and quantities are unchecked at this one. Measured with Gd alone, in other stacks: about −0.35 V from a cap of unknown dose, though +0.11 V without the gate's silicon overlayer (Caraveo-Frescas et al., Applied Physics Letters, 2012).", "limits": "There is no silicon channel, gate metal or fixed charge, and the layer was put at the interface by hand. The potentials have no explicit long-range electrostatics. PET-MAD's energies favour large dipoles more than r²SCAN's do, so it probably exaggerates differences between layers. The slab's free faces can set its gap. The melt's height is fixed by an assumed volume for each oxide, which the added thickness mostly repeats.", "note": "This is one small glass. Its step scatters from glass to glass by 0.6 to 1.2 V, depending on the layer, so only the mean of many is a prediction. A state's shares are of its weight inside VASP's PAW spheres, and another division would give other shares.", "zero_of_the_shifts": "The blank only adds HfO₂ to HfO₂, which should shift nothing, yet its vacuum step lies 0.41 ± 0.05 V from that of the stack with no layer, for an unknown cause. So the zero of these shifts is unsure by about that much, and those from the blank were mostly more negative than the measured ones.", "threshold_shift_of_all_cells_V": {"mean": -0.701, "standard_error": 0.078, "cells": 128, "mean_from_the_stack_with_no_layer": -0.291}, "r2SCAN": {"vacuum_step_hafnia_less_silica_eV": -0.104, "slab_gap_eV": 4.238, "highest_filled_state_shares": {"O": 0.95, "Si": 0.0, "Hf": 0.05, "Gd": 0.0}, "lowest_empty_state_shares": {"O": 0.44, "Si": 0.29, "Hf": 0.01, "Gd": 0.26}, "threshold_shift_V": -1.364, "largest_force_left_eV_per_angstrom": 0.193, "dopants": {"Gd": {"effective_coordination_number": 5.39, "oxygen_bond_angstrom": 2.298, "share_of_its_oxygens_on_Si": 0.43, "share_of_its_oxygens_on_Hf": 0.4}}, "Si_O_Si_bridges": 41, "oxygens_on_one_Si": 14, "O_O_bonds": 0}, "structure_from_the_learned_potentials": {"cell_angstrom": [10.5, 10.5, 31.0], "elements": "O O Si O O O O O O O Si O O O Si Si O O Si Si O O Si Si O O Si O Si Si O Si Si Si Si Si O Si Si O Si O Si O O O O O Si O O O O O O Si O O O O O O O Si O O Si O O O O O O Hf Hf Hf O O O Hf O O O O O Hf O O O Hf Hf Hf O O O Hf O O O O O Hf O O O O O O O Hf O O O O Hf O Hf O O Hf Hf O O O Hf O O O O O Hf O Hf Hf Hf Hf O Hf O O O Hf O Hf O O Gd O O Gd Gd O O O Gd O Gd O Gd Gd O Gd O Gd O O Gd O Gd O O O O Gd", "tags": "101000101101001011110110100000111000111111111010111100001000001000010111221122212111221111121222212112122121221211111212211122222221111211122221111111111111111111111111111111", "positions_angstrom": [[8.32, 8.642, 10.391], [10.096, 2.97, 6.409], [2.358, 8.202, 13.505], [10.276, 7.886, 8.532], [8.275, 9.634, 7.889], [0.673, 5.413, 7.651], [8.27, 4.65, 10.788], [6.567, 9.819, 5.744], [1.36, 6.922, 10.166], [3.945, 8.404, 13.742], [7.968, 6.648, 6.758], [1.501, 9.053, 14.604], [10.433, 0.871, 7.954], [6.603, 4.826, 8.75], [7.655, 7.719, 11.612], [10.237, 1.318, 6.399], [9.385, 3.976, 14.418], [1.818, 6.631, 13.638], [7.054, 1.953, 12.068], [2.289, 2.458, 14.116], [8.426, 7.992, 5.902], [3.102, 3.264, 11.102], [7.768, 3.765, 14.492], [3.906, 7.888, 8.308], [4.921, 0.867, 17.499], [9.047, 0.356, 5.774], [1.273, 0.52, 8.784], [5.052, 3.951, 6.928], [8.095, 9.594, 6.276], [8.754, 8.41, 8.841], [5.532, 1.872, 11.345], [2.079, 8.425, 10.4], [4.6, 2.972, 10.528], [2.573, 0.771, 6.245], [4.541, 2.48, 7.379], [5.128, 10.182, 6.409], [2.038, 8.689, 11.998], [1.618, 2.58, 11.206], [1.751, 9.306, 16.25], [8.915, 7.341, 12.578], [6.773, 5.109, 10.328], [6.627, 8.388, 12.689], [2.364, 5.464, 14.724], [5.448, 4.324, 10.852], [2.521, 4.069, 13.904], [2.347, 10.496, 7.68], [7.211, 5.289, 14.806], [4.578, 6.407, 8.159], [9.242, 3.408, 10.405], [1.66, 1.893, 12.689], [6.71, 6.601, 10.899], [8.295, 2.14, 10.947], [7.896, 7.128, 8.327], [5.435, 1.147, 7.091], [3.135, 2.264, 6.583], [9.962, 4.317, 7.371], [7.107, 3.227, 13.089], [4.354, 2.448, 8.986], [2.32, 7.533, 8.069], [6.473, 6.124, 6.401], [8.878, 5.3, 6.648], [1.109, 0.936, 5.564], [3.668, 8.442, 9.852], [0.96, 6.769, 8.544], [9.624, 3.639, 8.818], [4.681, 8.892, 7.294], [5.628, 5.337, 7.552], [1.573, 1.694, 9.842], [3.78, 10.468, 5.485], [0.205, 3.427, 11.151], [1.124, 5.459, 15.775], [1.245, 9.694, 9.773], [5.841, 5.696, 23.504], [7.096, 2.194, 25.086], [8.796, 3.984, 20.033], [6.146, 2.282, 21.412], [8.564, 5.698, 23.691], [5.842, 2.194, 23.504], [5.804, 0.445, 25.46], [3.393, 7.469, 20.09], [5.802, 7.45, 25.46], [2.238, 1.911, 19.66], [4.753, 2.155, 19.955], [10.038, 5.737, 19.993], [0.549, 3.946, 25.452], [9.68, 7.446, 23.979], [2.091, 5.779, 19.576], [9.916, 7.543, 21.816], [7.276, 4.01, 21.544], [3.442, 0.4, 20.358], [8.689, 0.501, 20.006], [7.098, 9.192, 25.086], [7.222, 0.484, 21.478], [3.316, 2.197, 23.7], [5.844, 9.191, 23.502], [9.678, 3.946, 23.978], [0.55, 0.445, 25.453], [7.481, 5.748, 19.68], [8.566, 9.195, 23.692], [4.715, 3.936, 21.827], [4.64, 5.557, 19.825], [4.428, 7.449, 23.99], [10.004, 9.287, 19.743], [8.245, 7.444, 25.509], [2.99, 3.946, 25.512], [4.683, 7.457, 21.746], [5.802, 3.948, 25.461], [1.992, 3.88, 21.402], [8.243, 3.946, 25.504], [1.841, 9.195, 25.086], [9.979, 3.929, 21.815], [0.548, 7.446, 25.453], [7.486, 9.162, 19.698], [7.45, 2.324, 19.717], [6.065, 5.668, 21.32], [3.633, 1.613, 14.532], [0.822, 2.137, 21.357], [0.592, 5.69, 23.496], [9.972, 2.208, 19.887], [1.842, 5.694, 25.084], [7.097, 5.696, 25.085], [1.987, 0.444, 21.764], [4.726, 0.407, 21.903], [9.279, 0.089, 15.374], [9.679, 0.447, 23.98], [3.314, 9.198, 23.7], [2.99, 0.446, 25.515], [3.314, 5.698, 23.698], [0.589, 2.194, 23.498], [8.245, 0.444, 25.507], [4.43, 0.447, 23.991], [9.946, 0.431, 21.788], [8.671, 7.481, 20.147], [0.806, 9.205, 21.364], [6.14, 9.2, 21.349], [4.43, 3.948, 23.989], [5.981, 7.074, 16.73], [3.438, 3.768, 19.968], [4.806, 9.311, 19.799], [0.591, 9.191, 23.498], [8.562, 2.195, 23.692], [1.843, 2.195, 25.084], [2.988, 7.446, 25.513], [0.917, 5.66, 21.416], [8.867, 7.661, 15.416], [3.722, 7.514, 18.124], [5.7, 7.112, 14.575], [6.142, 4.283, 17.575], [2.288, 9.251, 19.901], [7.692, 5.728, 17.202], [2.897, 1.567, 17.008], [1.348, 2.315, 15.429], [3.308, 9.7, 16.364], [7.053, 0.603, 12.953], [4.399, 5.549, 17.451], [7.186, 7.428, 21.585], [5.105, 9.082, 17.464], [0.994, 0.121, 16.916], [4.99, 10.421, 13.845], [9.815, 6.167, 14.204], [1.929, 7.414, 21.592], [6.587, 2.2, 17.675], [3.823, 5.907, 15.264], [8.213, 9.361, 14.084], [8.578, 0.724, 17.922], [9.31, 4.261, 17.917], [9.543, 9.234, 17.223], [3.261, 3.672, 17.917], [9.757, 1.972, 16.193], [7.594, 2.659, 15.689], [6.185, 9.342, 15.21], [9.112, 7.234, 18.113], [1.017, 8.072, 17.007], [0.526, 6.004, 17.916]]}, "structure_after_r2SCAN": {"cell_angstrom": [10.5, 10.5, 31.0], "elements": "O O Si O O O O O O O Si O O O Si Si O O Si Si O O Si Si O O Si O Si Si O Si Si Si Si Si O Si Si O Si O Si O O O O O Si O O O O O O Si O O O O O O O Si O O Si O O O O O O Hf Hf Hf O O O Hf O O O O O Hf O O O Hf Hf Hf O O O Hf O O O O O Hf O O O O O O O Hf O O O O Hf O Hf O O Hf Hf O O O Hf O O O O O Hf O Hf Hf Hf Hf O Hf O O O Hf O Hf O O Gd O O Gd Gd O O O Gd O Gd O Gd Gd O Gd O Gd O O Gd O Gd O O O O Gd", "tags": "101000101101001011110110100000111000111111111010111100001000001000010111221122212111221111121222212112122121221211111212211122222221111211122221111111111111111111111111111111", "positions_angstrom": [[8.334, 8.708, 10.357], [10.096, 2.97, 6.409], [2.566, 8.189, 13.331], [10.276, 7.886, 8.532], [8.275, 9.634, 7.889], [0.673, 5.413, 7.651], [8.285, 4.662, 10.766], [6.567, 9.819, 5.744], [1.367, 6.914, 10.155], [4.162, 8.371, 13.432], [7.968, 6.648, 6.758], [1.783, 9.031, 14.473], [10.433, 0.871, 7.954], [6.603, 4.826, 8.75], [7.748, 7.717, 11.541], [10.237, 1.318, 6.399], [9.524, 3.91, 14.258], [2.052, 6.613, 13.399], [7.083, 1.956, 11.988], [2.42, 2.472, 14.017], [8.426, 7.992, 5.902], [3.099, 3.313, 11.036], [7.894, 3.783, 14.321], [3.906, 7.888, 8.308], [5.022, 0.872, 17.466], [9.047, 0.356, 5.774], [1.273, 0.52, 8.784], [5.052, 3.951, 6.928], [8.095, 9.594, 6.276], [8.754, 8.41, 8.841], [5.559, 1.907, 11.292], [2.073, 8.434, 10.352], [4.606, 3.004, 10.515], [2.573, 0.771, 6.245], [4.541, 2.48, 7.379], [5.128, 10.182, 6.409], [2.043, 8.748, 11.921], [1.64, 2.593, 11.175], [2.254, 9.236, 16.065], [9.058, 7.238, 12.355], [6.784, 5.123, 10.325], [6.811, 8.423, 12.639], [2.594, 5.457, 14.483], [5.44, 4.367, 10.842], [2.709, 4.052, 13.688], [2.347, 10.496, 7.68], [7.452, 5.342, 14.592], [4.578, 6.407, 8.159], [9.256, 3.413, 10.394], [1.734, 1.871, 12.632], [6.738, 6.627, 10.86], [8.314, 2.135, 10.859], [7.896, 7.128, 8.327], [5.435, 1.147, 7.091], [3.135, 2.264, 6.583], [9.962, 4.317, 7.371], [7.172, 3.268, 12.951], [4.354, 2.448, 8.986], [2.32, 7.533, 8.069], [6.473, 6.124, 6.401], [8.878, 5.3, 6.648], [1.109, 0.936, 5.564], [3.669, 8.463, 9.828], [0.96, 6.769, 8.544], [9.624, 3.639, 8.818], [4.681, 8.892, 7.294], [5.628, 5.337, 7.552], [1.582, 1.7, 9.819], [3.78, 10.468, 5.485], [0.222, 3.436, 11.14], [1.352, 5.442, 15.522], [1.216, 9.687, 9.735], [6.272, 5.774, 23.218], [7.527, 2.272, 24.799], [9.19, 4.031, 19.812], [6.553, 2.362, 21.164], [8.996, 5.776, 23.405], [6.273, 2.273, 23.217], [6.235, 0.524, 25.174], [3.804, 7.559, 19.896], [6.234, 7.529, 25.174], [2.661, 2.01, 19.422], [5.202, 2.308, 19.664], [10.424, 5.772, 19.748], [0.98, 4.025, 25.166], [10.112, 7.525, 23.692], [2.514, 5.856, 19.386], [10.346, 7.606, 21.535], [7.677, 4.096, 21.297], [3.882, 0.48, 20.065], [9.092, 0.568, 19.774], [7.53, 9.271, 24.799], [7.632, 0.549, 21.22], [3.748, 2.276, 23.414], [6.276, 9.27, 23.216], [10.11, 4.025, 23.691], [0.981, 0.524, 25.167], [7.884, 5.822, 19.437], [8.997, 9.274, 23.406], [5.124, 4.011, 21.565], [5.031, 5.659, 19.613], [4.86, 7.528, 23.704], [10.408, 9.363, 19.499], [8.677, 7.523, 25.222], [3.422, 4.025, 25.226], [5.114, 7.528, 21.513], [6.234, 4.027, 25.174], [2.386, 3.96, 21.169], [8.675, 4.025, 25.218], [2.272, 9.274, 24.799], [10.388, 3.99, 21.548], [0.98, 7.525, 25.167], [7.887, 9.217, 19.446], [7.87, 2.39, 19.527], [6.485, 5.756, 21.064], [3.764, 1.658, 14.451], [1.241, 2.207, 21.094], [1.023, 5.769, 23.21], [10.389, 2.272, 19.625], [2.274, 5.772, 24.798], [7.529, 5.775, 24.799], [2.416, 0.532, 21.469], [5.147, 0.528, 21.613], [9.611, 0.202, 15.217], [10.111, 0.526, 23.693], [3.745, 9.277, 23.414], [3.421, 0.525, 25.229], [3.746, 5.776, 23.412], [1.02, 2.273, 23.212], [8.677, 0.523, 25.221], [4.861, 0.526, 23.705], [10.375, 0.512, 21.522], [9.087, 7.546, 19.895], [1.234, 9.298, 21.094], [6.573, 9.269, 21.108], [4.862, 4.027, 23.702], [6.311, 7.091, 16.509], [3.829, 3.893, 19.779], [5.215, 9.359, 19.618], [1.022, 9.27, 23.212], [8.993, 2.274, 23.405], [2.274, 2.274, 24.798], [3.42, 7.525, 25.227], [1.312, 5.751, 21.157], [9.222, 7.701, 15.206], [4.111, 7.624, 17.937], [5.94, 7.116, 14.36], [6.434, 4.348, 17.446], [2.711, 9.341, 19.658], [8.036, 5.782, 17.009], [3.064, 1.733, 16.941], [1.496, 2.426, 15.339], [3.828, 9.541, 15.929], [7.137, 0.63, 12.878], [4.689, 5.632, 17.227], [7.61, 7.499, 21.325], [5.562, 9.131, 17.3], [1.53, 0.033, 16.771], [5.093, 10.394, 13.892], [10.03, 6.137, 13.973], [2.336, 7.507, 21.342], [6.747, 2.24, 17.605], [4.052, 5.9, 15.022], [8.482, 9.47, 13.955], [8.905, 0.775, 17.736], [9.637, 4.223, 17.678], [10.006, 9.311, 17.001], [3.486, 3.82, 17.732], [9.878, 2.196, 16.049], [7.664, 2.713, 15.529], [6.532, 9.389, 15.124], [9.528, 7.28, 17.887], [1.514, 8.012, 16.834], [0.94, 6.001, 17.684]]}, "run_times": ["melt and quench of 2 cells with the learned potential PET-MAD, 64 runs (174 atoms): 2,160 to 6,438 s each on 4 vCPUs (AMD EPYC, Intel Xeon).", "r²SCAN relaxation in VASP, 128 runs (174 atoms): 1,332 to 7,507 s each on 16 vCPUs (AMD EPYC, Intel Xeon).", "HSE06 single point in VASP, 4 runs (174 atoms): 1,498 to 1,744 s each on 16 vCPUs (AMD EPYC)."]}